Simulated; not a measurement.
{"formula": "CrNi12Ga3", "space_group": "P4/mmm", "property": "plasma frequency and Fermi velocity", "method": {"name": "r²SCAN", "program": "The DFT code and BoltzTraP2 26.3.1", "known_error": "In our tests on 28 metals, its plasma frequencies missed the measured ones by 13% in the median and were mostly too high, most of all in the magnets Fe and FeSn, at 1.7 and 2.6 times the measured."}, "notes": ["BoltzTraP2 interpolated the bands from 784 irreducible k-points. The sums over the Fermi surface are at 300 K, without spin–orbit coupling. The plasma frequency is Drude's, unscreened. All electrons are taken to have one mean free path λ, which isn't calculated. Correlations that make electrons heavier are left out.", "These are the figures of the magnetic order that is given, and can change much with that order.", "The remaining notes are on the crystal's structure and ground state.", "r²SCAN can give a metal moments that are too large, or that the real one lacks, and can choose the wrong order."], "values": {"plasma_frequency_eV": 2.51, "rms_fermi_velocity_1e5_m_per_s": 2.01, "resistivity_times_mean_free_path_1e-16_ohm_m2": 20.1, "lowest_plasma_frequency_eV": 1.98, "highest_plasma_frequency_eV": 2.74, "resistivity_times_mean_free_path_along_best_axis_1e-16_ohm_m2": 16.5, "resistivity_times_mean_free_path_along_worst_axis_1e-16_ohm_m2": 35.5, "spin_polarisation_of_current_percent": 25}, "structure": {"cell": {"a": 3.535, "c": 14.108}, "sites": [["Cr", "1a", 0, 0, 0], ["Ni", "1c", 0.5, 0.5, 0], ["Ni", "1d", 0.5, 0.5, 0.5], ["Ni", "2h", 0.5, 0.5, 0.2489], ["Ni", "4i", 0, 0.5, 0.1233], ["Ni", "4i", 0, 0.5, 0.3746], ["Ga", "1b", 0, 0, 0.5], ["Ga", "2g", 0, 0, 0.2505]], "relaxed_in": "r²SCAN", "starting_structure": "a calculated one from the Alexandria database"}, "ground_state": {"method": "r²SCAN", "program": "dft", "energy_above_hull_meV_per_atom": 0, "magnetic_order": "ferrimagnetic"}, "notes_on_the_results": {"notes": ["The plasma frequency is 2.74 eV in the ab plane and 1.98 along c, with a root mean square of 2.51.", "The resistivity times λ is 16.5 × 10⁻¹⁶ Ω m² in the ab plane and 35.5 along c, with a harmonic mean of 20.1.", "The mean plasma frequency is 1.99 eV for the majority spin and 1.54 eV for the minority spin, which add in squares. In these sums the two spins have 0.09 and 0.57 states per eV and atom, with root-mean-square velocities of 4.26 and 1.33 × 10⁵ m/s. With one relaxation time, the current's spin polarisation is 25%, in favour of the majority spin."]}, "run_times": {"this_property": ["r²SCAN single point with band energies, 12 runs (16 atoms, 1,176 k-points, spin-polarised): from 47 s (bands at 57 k-points) to 2.1 min (bands at 160 k-points) on 16 vCPUs, summing to 14 min.", "BoltzTraP2, band interpolation and Boltzmann transport, 4 runs (16 atoms): from 6 s (32 bands, 308 irreducible k-points) to 15 s (33 bands, 784 irreducible k-points) on 4 vCPUs (Intel Xeon), summing to 36 s.", "Together these used 3.7 vCPU-hours."]}}